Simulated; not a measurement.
{"formula": "Ag6GaAl", "space_group": "R-3", "property": "orbital make-up of the electronic states", "method": {"name": "r²SCAN, with Löwdin's projections of the states", "program": "our DFT code", "known_error": "In our tests on 61 crystals, our DFT code and VASP agreed within 0.05 eV on a centre and 1 point on a share nine times in ten, but another choice of orbitals often changes a share by 10 to 60% of itself, and typically moves a centre by 0.1 eV, or by 0.3 for an early metal's d and 0.7 for a metal's p."}, "notes": ["Our DFT code projects the states on free atoms' orbitals, made orthogonal by Löwdin's method, and our own script averages over energy, so counts and shares are approximate.", "A shell's centre is the mean energy of the middle 80% of its filled states, over all its element's atoms, and its marks are the means around their 10% and 90% points. Its count includes its share of the bonds, so a formally empty shell has one too.", "Energies are from the Fermi level, and states are counted down to −12 eV, or −17 for Ga 4s, Ga 4p and Al 3p. A shell may have gaps between its marks, so its centre is a mean and needn't be a level. Weight in a distant band can pull a mark far out, and the centre too.", "Densities of states are of both spins, and are converged to about 5%, except beside narrow peaks and in dips. Those at the Fermi level are averaged over about 0.1 eV, so beside a steep edge they take in its tail.", "The rest of the states lies in shells that aren't named, such as most elements' outer s, or in no orbital, as between the atoms. Most metals' empty p shells aren't projected on, so their neighbours' counts and shares take in part of that weight."], "values": {"filled_shells": {"Ag 4d": {"electrons_per_atom": 9.8, "centre_eV": -5.02, "lower_mark_eV": -6.3, "upper_mark_eV": -3.7}, "Ga 4s": {"electrons_per_atom": 1.5, "centre_eV": -6.17, "lower_mark_eV": -8.5, "upper_mark_eV": -1.2}, "Ga 4p": {"electrons_per_atom": 2.5, "centre_eV": -3.1, "lower_mark_eV": -6.4, "upper_mark_eV": -0.4}, "Al 3p": {"electrons_per_atom": 2.6, "centre_eV": -3.14, "lower_mark_eV": -6.4, "upper_mark_eV": -0.4}}, "states_at_the_fermi_level_per_eV_per_atom": 0.25, "mean_states_per_eV_per_atom_in_ranges_from_the_fermi_level": {"−1.5 to 0 eV": 0.33, "−0.3 to 0 eV": 0.3, "0 to 0.3 eV": 0.21, "0 to 1.5 eV": 0.25}, "shares_at_the_fermi_level_percent": {"Ga 4p": 24, "Al 3p": 23, "Ag 4d": 12, "Ga 4s": 3, "the rest": 38}, "states_at_the_fermi_level_per_eV_per_atom_of_its_element": {"Ag 4d": 0.041, "Ga 4s": 0.06, "Ga 4p": 0.48, "Al 3p": 0.45}}, "structure": {"cell": {"a": 7.498, "c": 8.643}, "sites": [["Ag", "18f", 0.0007, 0.3059, 0.2508], ["Ga", "3a", 0, 0, 0], ["Al", "3b", 0, 0, 0.5]], "relaxed_in": "r²SCAN", "starting_structure": "a calculated one from the Alexandria database"}, "ground_state": {"method": "r²SCAN", "program": "our DFT code", "energy_above_hull_meV_per_atom": 79, "magnetic_order": "none"}, "notes_on_the_results": {"notes": ["Within 1.5 eV of the Fermi level the density of states, per eV and atom and averaged over about 0.1 eV, is highest (0.42) at −0.65 eV. Within 1.5 eV of the Fermi level it is lowest (0.16) at +0.35 eV."]}, "run_times": {"this_property": ["Our DFT code, r²SCAN single point with density of states (8 atoms, 7×7×7 k-mesh, 13×13×13 k-mesh for the density of states): 37 s on 16 vCPUs (Intel Xeon)."]}}